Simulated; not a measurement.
{"molecule": "Al(NMe2)2", "what": "The cross section and rate for the ionisation of bis(dimethylamido)aluminium by electrons, with its polarisability, in the gas", "formula": "C4H12AlN2", "ligands": {"NMe2": "dimethylamido"}, "about": "Each species is calculated as one molecule in vacuum, in its lowest form found. Molecules are chosen to fill series, and some have never been made.", "series": ["The ions of M(NMe2)2, in the gas", "The ions of Al(NMe2)X, in the gas", "The ions of AlX2, in the gas", "The ions of AlH₂₋ₙ(NMe2)ₙ, in the gas", "The ions of AlMe₂₋ₙ(NMe2)ₙ, in the gas", "The ions of AlCl₂₋ₙ(NMe2)ₙ, in the gas", "The ions of Al(NMe2)ₙ, in the gas"], "method": {"structure": "The lowest form found of the neutral, a doublet, from starts that the learned potential OrbMol-v2 proposed. It was relaxed in ωB97X-D3(BJ), in PySCF.", "cross_section": "The binary-encounter-Bethe (BEB) model of Kim and Rudd (Phys. Rev. A 50, 3954), a formula with no fitted constant, on the binding and kinetic energies of Hartree–Fock orbitals from PySCF 2.15.1. Those are in def2-TZVP. The level with the largest share (96%) of the orbital that ωB97X-D3(BJ)'s ion lacks is moved to ωB97M-V's vertical ionisation energy, as is any that lies above that, and the others keep Hartree–Fock's energies, which are often too deep. The rates depend strongly on those levels, so they're rougher than the peak. It's the total over all the ions that a collision gives, but leaves out excitation followed by autoionisation. Orbitals of like energies are listed together. Atoms beyond Ne have that basis uncontracted, and SBKJC core potentials, after Huo and Kim (Chem. Phys. Lett. 319, 576). Ionisation from those cores is left out.", "on_G₀W₀'s_levels": "The same sum, on ωB97X-D3(BJ)'s orbitals in that basis, with their binding energies from PySCF's G₀W₀ (density-fitted, by analytic continuation), and with no level moved. Each estimates a band of the photoelectron spectrum, without spin–orbit coupling, though beyond about 20 eV a real band often breaks up into satellites. Levels that DFT puts deeper than 40 eV only keep DFT's energies, and are marked so. A level's make-up is Löwdin's, in the free atoms' orbitals. Each spin has levels of its own, which only roughly stand for the ion's multiplets.", "dipole_and_polarisability": "ωB97M-V without its VV10 term, in PySCF, with all electrons in x2c-TZVPPall and diffuse functions. The polarisability is the electronic part alone, from the dipole in small static fields."}, "checks_against_measurements": ["On 13 measured peak cross sections of main-group molecules (etchants, CO2 and halides of Si, Ga, Ge and Sn), BEB on Hartree–Fock's levels is off by a mean of 1.54 Å² (20.6%), and it misses the limits that were set beforehand (20% in values, 50% in their differences, and 85% of those with the right sign). Its mean signed error is -9.8%, and its largest is 3.71 Å². Its differences between related molecules are 38% off, and 10 of the 11 that are clearly not zero have the right sign. On those 13, BEB on G₀W₀'s levels is off by 22.7%, and misses the limits too. On 7 more (alcohols, oxides of nitrogen and C2H2), which are too few to judge, the two are off by 12.5% and 20.6%, or 16.1% and 19.5% with a rough value for SiMe4.", "The rates, and the cross sections away from the peak, aren't checked.", "On 240 measured photoelectron bands up to 20 eV, of 50 small closed-shell molecules with no metal (matched in order), G₀W₀ is off by a mean of 0.24 eV (1.6%) and at most 1.0 eV, which passes the limit of 3% that was set beforehand. On 58 measured first bands of closed shells, many with heavy atoms, G₀W₀ is off by a mean of 0.15 eV (1.3%) and at most 0.5 eV, which passes the limit of 3% that was set beforehand. Radicals' aren't checked.", "On 16 measured polarisabilities (of hydrides, halides, three metallocenes and OsO4), ωB97M-V is off by a mean of 0.31 Å³ (3.6%), which passes the limit of 6% that was set beforehand, as do its trends. It had no case like this one, so this counts as unchecked."], "vertical_ionisation_energy_eV": {"ωB97M-V": 7.06, "PBE0-D3(BJ)": 7.2, "r²SCAN-D4": 7.17, "B2GP-PLYP-D3(BJ)": 7.1, "CCSD(T)": 7.13}, "Hartree–Fock_orbitals_[binding_eV,kinetic_eV,electrons]": [[8.0, 19.3, 1, "moved to the ionisation energy"], [9.1, 40.3, 1], [9.2, 36.3, 1], [9.5, 36.9, 2], [12.3, 39.0, 1], [12.6, 38.8, 1], [13.5, 32.8, 4], [13.8, 33.4, 2], [14.4, 27.4, 4], [16.0, 33.9, 4], [16.6, 26.6, 5], [16.9, 28.6, 1], [17.7, 27.3, 2], [22.5, 38.3, 4], [25.6, 36.7, 4], [31.9, 46.3, 4], [305.9, 436.0, 8], [422.3, 601.9, 4]], "BEB_cross_section_Å²": {"8 eV": 0.195, "10 eV": 0.786, "12 eV": 1.7, "15 eV": 3.33, "20 eV": 7.23, "30 eV": 13.0, "50 eV": 17.7, "70 eV": 18.7, "100 eV": 18.0, "200 eV": 14.2, "500 eV": 8.24, "1000 eV": 4.98}, "its_peak": {"eV": 72, "Å²": 18.7}, "BEB_rate_coefficient_for_Maxwellian_electrons_m³_per_s": {"kT = 2 eV": {"value": 9.8e-16, "with_the_methods'_highest_and_lowest_ionisation_energies": [9.3e-16, 9.8e-16]}, "kT = 3 eV": {"value": 5.6e-15, "with_the_methods'_highest_and_lowest_ionisation_energies": [5.4e-15, 5.6e-15]}, "kT = 5 eV": {"value": 2.9e-14, "with_the_methods'_highest_and_lowest_ionisation_energies": [2.9e-14, 2.9e-14]}, "kT = 10 eV": {"value": 1.4e-13, "with_the_methods'_highest_and_lowest_ionisation_energies": [1.4e-13, 1.4e-13]}}, "on_G₀W₀'s_levels": {"G₀W₀_levels_[binding_eV,kinetic_eV,electrons,make-up]": [[7.6, 21.5, 1, "34% Al 3s, 34% Al 3p"], [8.2, 41.1, 1, "74% N 2p"], [8.4, 37.2, 1, "64% N 2p"], [8.7, 36.9, 2, "64% N 2p"], [11.6, 40.4, 2, "46% N 2p, 24% C 2p"], [12.7, 32.0, 2, "34% C 2p, 26% N 2p"], [12.9, 33.8, 4, "51% C 2p, 33% H 1s"], [13.7, 28.0, 4, "59% C 2p, 38% H 1s"], [14.9, 35.2, 3, "49% C 2p, 29% N 2p"], [15.1, 33.7, 1, "48% C 2p, 27% N 2p"], [15.4, 27.0, 5, "51% C 2p, 25% H 1s"], [15.6, 28.9, 1, "47% C 2p, 24% N 2p"], [16.3, 27.3, 2, "40% C 2p, 30% N 2p"], [20.0, 39.4, 4, "31% H 1s, 23% C 2s"], [22.7, 37.8, 4, "48% C 2s, 32% H 1s"], [27.2, 47.0, 4, "43% N 2s, 26% C 2s"], [280.0, 435.5, 8, "99% C 1s", "DFT's"], [391.3, 601.4, 4, "100% N 1s", "DFT's"]], "BEB_cross_section_Å²": {"8 eV": 0.0718, "10 eV": 0.927, "12 eV": 1.94, "15 eV": 4.02, "20 eV": 8.64, "30 eV": 15.1, "50 eV": 20.1, "70 eV": 20.9, "100 eV": 20.0, "200 eV": 15.6, "500 eV": 9.02, "1000 eV": 5.43}, "its_peak": {"eV": 70, "Å²": 20.9}, "BEB_rate_coefficient_for_Maxwellian_electrons_m³_per_s": {"kT = 2 eV": 1.1e-15, "kT = 3 eV": 6.5e-15, "kT = 5 eV": 3.4e-14, "kT = 10 eV": 1.6e-13}, "agreement": "Its first level, at 7.56 eV, is 7% above ωB97M-V's vertical ionisation energy. Its peak is 12% above that on Hartree–Fock's levels, and its rate at kT = 3 eV is 16% above theirs."}, "in_ωB97M-V": {"dipole_moment_D": 0.35, "mean_polarisability_Å³": 16.1}, "atoms_in_ωB97X-D3(BJ)_Å": "Al 0.000 0.000 0.000; C 2.396 0.448 -1.524; N 0.948 0.340 -1.483; C 0.356 0.445 -2.805; H 2.831 0.281 -0.527; H 2.725 1.447 -1.874; H 2.838 -0.302 -2.209; H 0.743 -0.332 -3.493; H 0.565 1.429 -3.269; H -0.739 0.328 -2.753; C 1.674 1.496 1.795; N 0.693 0.443 1.593; C 0.259 -0.147 2.847; H 1.292 2.277 2.482; H 1.925 1.987 0.843; H 2.614 1.105 2.234; H 1.098 -0.631 3.383; H -0.174 0.611 3.530; H -0.511 -0.915 2.671", "run_times": ["ωB97X-D3(BJ) relaxations of a neutral species, with its vibrations, and its single points in four functionals and with spin–orbit coupling, and its ions at that structure, its Hartree–Fock orbitals and its dipole in small fields, in PySCF (19 atoms): 1,153 s on 8 vCPUs (AMD EPYC).", "ωB97X-D3(BJ) single points of a neutral and its cation, with the neutral's Hartree–Fock orbitals and G0W0 levels, in PySCF (19 atoms): 133 s on 8 vCPUs (AMD EPYC)."]}